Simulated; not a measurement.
{"material": "Cmcm TaB(001) on Fm-3m ScB₁₂(111)", "family": "joints between two conductors", "design": {"substrate": "ScB12", "film": "TaB", "fit": 1}, "method": "One abrupt interface between two stoichiometric slabs in vacuum, at 0 K, with the film strained to the substrate. Indices are on the axes of each space group's standard setting. Each crystal was relaxed beforehand in r²SCAN+rVV10 in VASP. The learned potential PET-MAD ranked its faces and endings, and with D3 chose the arrangement, and but for magnetic metals and some other magnets set the film's thinning and inner displacements and each slab's far face, which DFT holds as they are. r²SCAN+rVV10 in our DFT code (PAW, 480 eV, dipole correction) relaxed up to 6 Å on each side of the interface, and the same atoms of each slab alone, for up to three pairs of endings. The values are those of the pair with the highest work of separation less the cost of its two cuts, which is the potential's less what the bare slabs gain in DFT.", "check_against_measurements": {"summary": "The works were compared with published values for 30 pairs. The 6 pairs of solid elements, whose values rest on estimated surface energies, were 0.27 J/m² off (root mean square), but the 24 of a metal on a carbide, nitride or boride, mostly measured as liquid drops and then raised by 28% (the median by which the solid metals' calculated surface energies exceed their liquids' measured surface tensions), were 1.3 J/m² too high on average, and their differences hardly beat predicting none (1.15 against 1.26 J/m²). The work functions of 41 faces, nearly all of elements, were 0.31 eV off, and 0.11 eV too low on average. Works between other compounds, and the distance, are unchecked. About a fifth of the library was added after this comparison: most of its magnets, ordered alloys and semimetals, every crystal of over 24 atoms, and those with Pr, Nd or a noble gas.", "properties": {"work of separation": {"bar": "missed, with an error in a change of 1.18 J/m², against a bar of 0.45 and 1.44 for predicting no change", "least_change_taken_as_resolved": "1.45 J/m²"}, "contact potential": {"bar": "missed, with an error in a change of 0.41 eV, against a bar of 0.30 and 0.82 for predicting no change", "least_change_taken_as_resolved": "0.45 eV"}}}, "warnings": ["Nothing tests how far the two crystals would react in time, or whether this interface could be grown. Other faces, endings or oxygen contents can give very different values."], "caution": "Some of these results are doubtful; see the notes after them.", "substrate": {"formula": "ScB12", "space_group": "Fm-3m", "lattice_lengths_A": [7.398, 7.398, 7.398], "face": "(111)", "cells_in_the_ending": 1, "outer_planes_before_relaxing": "B₆, B₃ at 1.4 Å, Sc at 2.1 Å, B₃ at 2.8 Å", "on_the_relaxed_bare_face": "each element's outermost atom lies at a depth of 0.0 Å for B and 2.4 Å for Sc", "bare_work_function_eV": 5.78}, "film": {"formula": "TaB", "space_group": "Cmcm", "lattice_lengths_A": [3.273, 8.664, 3.15], "face": "(001)", "cells_in_the_ending": 1, "outer_planes_before_relaxing": "TaB, TaB at 1.6 Å", "on_the_relaxed_bare_face": "each element's outermost atom lies at a depth of 0.0 Å for Ta and 0.0 Å for B", "note": "The lattice lengths are the unstrained crystal's, and the bare levels the strained film's.", "bare_work_function_eV": 3.83}, "fit": "5 cells of TaB(001) on 3 of ScB₁₂(111), with [5-10] along [1-21], in 71.1 Å² and 197 atoms; the film is strained by +4.6% and −4.1% in the plane and −0.1% along its normal", "values": {"work_of_separation_J_per_m2": 4.82, "shortest_distance_across_A": 1.73, "contact_potential_eV": -1.95}, "standard_errors": {}, "definitions": {"work_of_separation_J_per_m2": "The energy to part the interface into two relaxed slabs, with the film still strained.", "shortest_distance_across_A": "The shortest distance between an atom of the substrate and one of the film.", "contact_potential_eV": "The film's work function less the substrate's, on the bare faces that join."}, "search": ["the learned potential PET-MAD, with D3's dispersion, relaxed 32 placings of 2 pairs of endings, and has a work of separation of 5.37 J/m² for this one", "ScB₁₂ ends, before relaxing and in one cell of its face, in B₆, B₃ at 1.4 Å, Sc at 2.1 Å, B₃ at 2.8 Å", "TaB ends, before relaxing and in one cell of its face, in TaB, TaB at 1.6 Å"], "other_endings": ["in the same DFT with ScB₁₂ ending in B₃, Sc at 0.7 Å, B₃ at 1.4 Å, B₆ at 2.8 Å, which ranks 0.73 J/m² behind: contact potential −1.33 eV and work of separation 4.03 J/m², with a bare work function of 5.15 eV for ScB₁₂ and B–B nearest across (its joined cell's furthest atom, of B, moved 0.96 Å)"], "bonding": "shortest distance across 1.73 Å (B–B, the film's atom first); contacts within 1.17 times their covalent radii and 0.7 Å of both atoms' shortest: B–B 12.7 per nm² at 1.73–1.97 Å, Ta–B 23.9 per nm² at 2.19–2.64 Å", "structure": {"cell_A": [[0.0, 9.061, 0.0], [-7.847, -4.531, 0.0], [0.0, 0.0, 38.4]], "symbols": "B B B Sc B B B B B B B B B B B B Sc B B B B B B B B B B B B Sc B B B B B B B B B B B B Sc B B B B B B B B B B B B Sc B B B B B B B B B B B B Sc B B B B B B B B B B B B Sc B B B B B B B B B B B B Sc B B B B B B B B B B B B Sc B B B B B B B B B Ta B Ta B Ta B Ta B Ta B Ta B Ta B Ta B Ta B Ta B Ta B Ta B Ta B Ta B Ta B Ta B Ta B Ta B Ta B Ta B Ta B Ta B Ta B Ta B Ta B Ta B Ta B Ta B Ta B Ta B Ta B Ta B Ta B Ta B Ta B Ta B Ta B Ta B Ta B Ta B", "substrate_atoms": 117, "positions_from_the_learned_potential_A": [[-3.41, 1.98, 7.23], [-2.6, 0.6, 7.22], [-1.81, 1.98, 7.22], [-5.24, -0.0, 7.95], [-4.37, 2.53, 8.45], [-5.23, 4.02, 8.45], [-6.1, 2.53, 8.45], [-1.77, 3.02, 9.91], [-3.46, 3.01, 9.91], [-0.89, 1.48, 9.9], [-1.73, 0.02, 9.9], [-4.35, 1.48, 9.9], [-3.5, 0.02, 9.9], [-6.11, 3.53, 11.35], [-5.23, 2.0, 11.34], [-4.35, 3.53, 11.35], [-2.62, 1.51, 12.02], [-6.96, 4.02, 12.71], [-5.23, 1.02, 12.71], [-3.5, 4.02, 12.71], [-1.77, 0.0, 14.16], [-3.46, 0.0, 14.16], [-3.5, 3.0, 14.16], [-4.35, 1.53, 14.16], [-6.96, 3.0, 14.16], [-6.12, 1.53, 14.16], [-0.87, 0.47, 15.57], [-2.56, 3.51, 15.62], [-4.39, 0.57, 15.63], [-5.25, 3.01, 16.06], [-1.73, 0.9, 16.92], [-2.5, 2.48, 16.99], [-3.62, 1.1, 17.07], [-4.54, 1.25, 18.77], [-6.25, 1.34, 18.6], [-6.41, 4.49, 18.76], [-7.19, 2.97, 18.59], [-4.71, 4.39, 18.13], [-3.77, 2.78, 18.12], [-6.03, -2.55, 7.23], [-5.22, 5.13, 7.22], [-4.43, -2.55, 7.22], [-0.01, -0.0, 7.95], [-6.98, -2.0, 8.45], [-7.84, -0.51, 8.45], [-0.87, 2.53, 8.45], [-4.39, -1.51, 9.91], [-6.08, -1.52, 9.91], [-3.5, 6.02, 9.9], [-4.34, 4.55, 9.9], [-6.97, -3.05, 9.9], [-6.12, 4.55, 9.9], [-0.88, 3.53, 11.35], [-7.85, -2.53, 11.34], [-6.96, -1.0, 11.35], [-5.23, 6.04, 12.02], [-1.73, 4.02, 12.71], [0.0, 1.02, 12.71], [-6.12, -0.51, 12.71], [-4.39, 4.53, 14.16], [-6.08, 4.53, 14.16], [-6.12, -1.53, 14.16], [-6.96, -3.0, 14.16], [-1.73, 3.0, 14.16], [-0.89, 1.53, 14.16], [-3.47, 5.08, 15.62], [-5.25, -0.99, 15.57], [-6.93, 4.98, 15.63], [-7.83, -1.61, 16.2], [-4.33, 5.64, 16.99], [-5.32, -1.96, 16.91], [-6.09, 5.37, 17.06], [-7.12, -3.03, 18.39], [-1.01, 1.38, 18.43], [-1.07, 4.38, 18.77], [-2.06, 2.89, 18.7], [-7.27, -0.06, 18.14], [-6.33, -1.51, 18.32], [-0.79, 6.51, 7.23], [-7.84, 0.6, 7.22], [-7.05, 1.98, 7.22], [-2.62, 4.53, 7.95], [-1.75, 7.06, 8.45], [-2.61, -0.51, 8.45], [-3.48, -2.0, 8.45], [-7.0, 3.02, 9.91], [-0.85, 7.54, 9.91], [-6.12, 1.48, 9.9], [-6.96, 0.02, 9.9], [-1.73, 6.01, 9.9], [-0.89, 4.55, 9.9], [-3.5, -1.0, 11.35], [-2.61, 6.53, 11.34], [-1.73, -1.0, 11.35], [-7.85, 1.51, 12.02], [-4.35, -0.51, 12.71], [-2.62, 5.55, 12.71], [-0.89, 8.55, 12.71], [-7.0, -0.0, 14.16], [-0.84, 4.53, 14.16], [-0.89, 7.53, 14.16], [-1.73, 6.07, 14.16], [-4.35, -1.53, 14.16], [-3.5, 6.07, 14.16], [-6.13, 0.53, 15.58], [-7.83, 3.48, 15.58], [-1.71, 5.06, 15.68], [-2.68, -1.45, 16.2], [-6.96, 1.05, 16.94], [-7.8, 2.5, 16.94], [-0.93, 5.51, 17.16], [-1.96, 5.93, 18.79], [-3.75, 5.81, 18.7], [-3.56, -0.14, 18.39], [-4.53, -1.57, 18.43], [-1.86, -0.21, 18.32], [-1.07, 7.31, 18.14], [-6.53, 4.08, 31.18], [-4.03, 5.53, 31.14], [-5.62, -2.64, 29.71], [-0.08, 0.56, 29.61], [-6.47, 4.12, 28.08], [-4.13, 5.47, 28.07], [-5.61, -2.64, 26.51], [-0.11, 0.55, 26.51], [-6.47, 4.11, 24.92], [-4.12, 5.47, 24.94], [-5.6, -2.66, 23.37], [-0.11, 0.54, 23.36], [-6.52, 4.09, 21.71], [-4.05, 5.49, 21.82], [-5.52, -2.64, 20.22], [-7.73, -3.76, 19.89], [-1.82, 4.99, 31.18], [-7.17, 1.9, 31.14], [-0.91, 7.33, 29.71], [-3.22, 6.0, 29.61], [-1.76, 5.03, 28.08], [-7.27, 1.84, 28.07], [-0.9, 7.33, 26.51], [-3.25, 5.99, 26.51], [-1.76, 5.03, 24.94], [-7.26, 1.85, 24.94], [-0.9, 7.34, 23.38], [-3.23, 5.98, 23.37], [-1.71, 5.05, 21.8], [-7.33, 1.81, 21.75], [-0.97, 7.45, 20.31], [-3.1, 6.05, 20.28], [-4.96, 1.37, 31.18], [-2.46, 2.81, 31.14], [-4.05, 3.7, 29.71], [-6.36, 2.37, 29.61], [-4.9, 1.4, 28.08], [-2.56, 2.75, 28.07], [-4.04, 3.71, 26.51], [-6.39, 2.36, 26.51], [-4.91, 1.4, 24.92], [-2.56, 2.76, 24.94], [-4.04, 3.71, 23.34], [-6.38, 2.36, 23.32], [-4.95, 1.37, 21.71], [-2.5, 2.81, 21.82], [-3.98, 3.74, 20.22], [-6.58, 2.24, 20.11], [-0.25, 2.27, 31.18], [-5.6, -0.81, 31.14], [-7.19, 0.08, 29.71], [-1.65, 3.28, 29.61], [-0.19, 2.31, 28.08], [-5.7, -0.87, 28.07], [-7.18, 0.08, 26.51], [-1.68, 3.27, 26.51], [-0.2, 2.3, 24.94], [-5.69, -0.88, 24.95], [-7.17, 0.08, 23.37], [-1.66, 3.27, 23.37], [-0.17, 2.26, 21.81], [-5.73, -0.94, 21.88], [-7.12, -0.03, 20.31], [-1.54, 3.35, 20.28], [-3.39, -1.35, 31.18], [-0.89, 0.09, 31.14], [-2.48, 0.98, 29.71], [-4.79, -0.35, 29.61], [-3.33, -1.32, 28.08], [-0.99, 0.03, 28.07], [-2.47, 0.99, 26.51], [-4.82, -0.36, 26.51], [-3.34, -1.32, 24.94], [-0.99, 0.04, 24.95], [-2.48, 1.01, 23.37], [-4.82, -0.36, 23.36], [-3.35, -1.28, 21.81], [-1.06, 0.04, 21.88], [-2.43, 1.06, 20.22], [-4.5, -0.29, 19.89]], "relaxed_positions_A": [[-3.41, 1.98, 7.23], [-2.6, 0.6, 7.22], [-1.81, 1.98, 7.22], [-5.24, -0.0, 7.95], [-4.37, 2.53, 8.45], [-5.23, 4.02, 8.45], [-6.1, 2.53, 8.45], [-1.77, 3.02, 9.91], [-3.46, 3.01, 9.91], [-0.89, 1.48, 9.9], [-1.73, 0.02, 9.9], [-4.35, 1.48, 9.9], [-3.5, 0.02, 9.9], [-6.11, 3.53, 11.35], [-5.23, 2.0, 11.34], [-4.35, 3.53, 11.35], [-2.62, 1.51, 12.02], [-6.96, 4.02, 12.71], [-5.23, 1.02, 12.71], [-3.5, 4.02, 12.71], [-1.77, 0.0, 14.16], [-3.46, 0.0, 14.16], [-3.5, 3.0, 14.16], [-4.35, 1.53, 14.16], [-6.96, 3.0, 14.16], [-6.12, 1.53, 14.16], [-0.87, 0.48, 15.58], [-2.58, 3.51, 15.62], [-4.36, 0.55, 15.63], [-5.26, 3.0, 16.07], [-1.75, 0.91, 16.92], [-2.54, 2.48, 17.01], [-3.61, 1.07, 17.08], [-4.54, 1.25, 18.72], [-6.25, 1.33, 18.66], [-6.43, 4.5, 18.71], [-7.21, 2.98, 18.64], [-4.72, 4.36, 18.13], [-3.82, 2.8, 18.13], [-6.03, -2.55, 7.23], [-5.22, 5.13, 7.22], [-4.43, -2.55, 7.22], [-0.01, -0.0, 7.95], [-6.98, -2.0, 8.45], [-7.84, -0.51, 8.45], [-0.87, 2.53, 8.45], [-4.39, -1.51, 9.91], [-6.08, -1.52, 9.91], [-3.5, 6.02, 9.9], [-4.34, 4.55, 9.9], [-6.97, -3.05, 9.9], [-6.12, 4.55, 9.9], [-0.88, 3.53, 11.35], [-7.85, -2.53, 11.34], [-6.96, -1.0, 11.35], [-5.23, 6.04, 12.02], [-1.73, 4.02, 12.71], [0.0, 1.02, 12.71], [-6.12, -0.51, 12.71], [-4.39, 4.53, 14.16], [-6.08, 4.53, 14.16], [-6.12, -1.53, 14.16], [-6.96, -3.0, 14.16], [-1.73, 3.0, 14.16], [-0.89, 1.53, 14.16], [-3.47, 5.08, 15.62], [-5.26, -0.99, 15.58], [-6.94, 5.0, 15.63], [-7.86, -1.66, 16.27], [-4.35, 5.62, 17.0], [-5.31, -1.97, 16.92], [-6.1, 5.4, 17.08], [-7.16, -3.02, 18.43], [-1.04, 1.42, 18.43], [-1.1, 4.4, 18.73], [-2.1, 2.9, 18.71], [-7.29, -0.05, 18.14], [-6.34, -1.52, 18.32], [-0.79, 6.51, 7.23], [-7.84, 0.6, 7.22], [-7.05, 1.98, 7.22], [-2.62, 4.53, 7.95], [-1.75, 7.06, 8.45], [-2.61, -0.51, 8.45], [-3.48, -2.0, 8.45], [-7.0, 3.02, 9.91], [-0.85, 7.54, 9.91], [-6.12, 1.48, 9.9], [-6.96, 0.02, 9.9], [-1.73, 6.01, 9.9], [-0.89, 4.55, 9.9], [-3.5, -1.0, 11.35], [-2.61, 6.53, 11.34], [-1.73, -1.0, 11.35], [-7.85, 1.51, 12.02], [-4.35, -0.51, 12.71], [-2.62, 5.55, 12.71], [-0.89, 8.55, 12.71], [-7.0, 0.0, 14.16], [-0.84, 4.53, 14.16], [-0.89, 7.53, 14.16], [-1.73, 6.07, 14.16], [-4.35, -1.53, 14.16], [-3.5, 6.07, 14.16], [-6.11, 0.55, 15.59], [-7.82, 3.49, 15.59], [-1.7, 5.04, 15.67], [-2.74, -1.44, 16.27], [-6.95, 1.07, 16.95], [-7.81, 2.5, 16.94], [-0.91, 5.48, 17.16], [-1.97, 5.92, 18.72], [-3.77, 5.8, 18.71], [-3.58, -0.15, 18.43], [-4.53, -1.61, 18.43], [-1.87, -0.19, 18.33], [-1.08, 7.32, 18.15], [-6.59, 4.04, 31.27], [-4.09, 5.49, 31.23], [-5.68, -2.68, 29.8], [-0.14, 0.52, 29.71], [-6.53, 4.08, 28.17], [-4.19, 5.43, 28.16], [-5.67, -2.68, 26.6], [-0.17, 0.51, 26.6], [-6.53, 4.07, 25.0], [-4.18, 5.42, 25.03], [-5.66, -2.69, 23.45], [-0.15, 0.51, 23.43], [-6.53, 4.06, 21.8], [-4.15, 5.45, 21.89], [-5.56, -2.61, 20.26], [-7.71, -3.72, 19.96], [-1.88, 4.95, 31.27], [-7.23, 1.86, 31.23], [-0.97, 7.29, 29.8], [-3.28, 5.95, 29.71], [-1.82, 4.99, 28.17], [-7.33, 1.8, 28.16], [-0.96, 7.29, 26.6], [-3.31, 5.94, 26.6], [-1.83, 4.98, 25.02], [-7.32, 1.81, 25.02], [-0.95, 7.3, 23.45], [-3.3, 5.94, 23.44], [-1.8, 5.0, 21.89], [-7.38, 1.77, 21.79], [-1.02, 7.42, 20.33], [-3.13, 6.0, 20.31], [-5.02, 1.32, 31.27], [-2.52, 2.77, 31.23], [-4.11, 3.66, 29.8], [-6.42, 2.33, 29.71], [-4.96, 1.36, 28.17], [-2.62, 2.71, 28.16], [-4.1, 3.66, 26.6], [-6.45, 2.32, 26.6], [-4.97, 1.36, 25.0], [-2.62, 2.72, 25.03], [-4.1, 3.67, 23.42], [-6.44, 2.32, 23.4], [-4.98, 1.37, 21.8], [-2.58, 2.74, 21.89], [-3.99, 3.73, 20.24], [-6.64, 2.21, 20.19], [-0.31, 2.23, 31.27], [-5.66, -0.85, 31.23], [-7.25, 0.04, 29.8], [-1.71, 3.24, 29.71], [-0.25, 2.27, 28.17], [-5.76, -0.91, 28.16], [-7.24, 0.04, 26.6], [-1.74, 3.23, 26.6], [-0.26, 2.26, 25.01], [-5.75, -0.91, 25.03], [-7.23, 0.05, 23.45], [-1.73, 3.23, 23.44], [-0.22, 2.25, 21.88], [-5.77, -0.97, 21.96], [-7.14, -0.08, 20.33], [-1.59, 3.35, 20.3], [-3.45, -1.39, 31.27], [-0.95, 0.05, 31.23], [-2.54, 0.94, 29.8], [-4.85, -0.39, 29.71], [-3.39, -1.36, 28.17], [-1.05, -0.01, 28.16], [-2.53, 0.95, 26.6], [-4.88, -0.4, 26.6], [-3.4, -1.36, 25.01], [-1.04, -0.0, 25.03], [-2.54, 0.97, 23.45], [-4.87, -0.39, 23.43], [-3.39, -1.33, 21.88], [-1.1, 0.01, 21.95], [-2.42, 1.01, 20.27], [-4.46, -0.28, 19.95]], "largest_force_eV_per_A": 0.062}, "notes_on_the_results": {"warnings": ["ScB₁₂ has few states at its Fermi level, which its faces, strain or doping can therefore move, and it's calculated without spin–orbit coupling.", "The crystals have begun to react or mix, and the values include that. These atoms have lost at least half of their shortest bonds to their own crystal, and are bonded to the other: 2 B of TaB (from B to B).", "Alone, the slab of ScB₁₂ has rearranged, moving an atom of B by 1.4 Å. Its bare levels are that slab's, and the work is measured against it."]}, "run_times": ["structure search with the learned potential PET-MAD and D3 (197 atoms): 446 s on 16 vCPUs (AMD EPYC).", "r²SCAN+rVV10 relaxation of a slab in our DFT code, 5 runs (80 to 197 atoms): 168 to 1,045 s each on 16 vCPUs (AMD EPYC, Intel Xeon).", "r²SCAN+rVV10 single point of a slab in our DFT code, 2 runs (197 atoms): 491 to 520 s each on 60 vCPUs (Intel Xeon).", "r²SCAN+rVV10 single point of a slab in our DFT code, 3 runs (80 to 117 atoms): 272 to 475 s each on 16 vCPUs (Intel Xeon)."]}